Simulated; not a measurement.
{"series": "Ions by the loss of X from MnX2, in the gas", "what_changes": "the ligand X", "about": "These values are gathered from the members' own records, and the series may have further members that aren't given here. A pair of members is compared in the methods that have both. The methods disagree on it if two put it in opposite orders, each by more than any stated margin, and it's otherwise too close to tell if one is within that margin. Signs are counted likewise. A percentage is null where the mean size is within the margin. Agreement between methods doesn't show that they're right.", "quantities": [{"quantity": "the threshold at 0 K of dissociative attachment, with the electron on what is lost, in eV", "methods_and_checks": ["A threshold is the least energy that an electron has to bring for the parts at rest, with no barrier or resonance calculated, and a negative one means that the step gives out energy. Single points in PySCF, in a triple-zeta basis with diffuse functions (quadruple zeta for CCSD(T)), on ωB97X-D3(BJ) structures, with a shared spin–orbit shift and, unless the value is vertical, zero-point energy. A member may never have been made. Each ion has the lowest form that any start reached. Other isomers weren't searched for, and may lie lower. Thresholds of attachment aren't checked against measurements."], "members": [{"member": "e⁻ + MnCp2 → MnCp + Cp⁻ (X = Cp)", "note": "The methods disagree on the spin of MnCp2: the sextet is lower in PBE0-D3(BJ) and B2GP-PLYP-D3(BJ), by up to 0.29 eV. The relaxed MnCp2 is taken as the doublet in every method. CCSD(T) is unsure, since its triples move it by 1.03 eV for this value.", "ωB97M-V": 1.27, "PBE0-D3(BJ)": 0.77, "r²SCAN-D4": 1.23, "B2GP-PLYP-D3(BJ)": 0.95, "CCSD(T)": 1.22}, {"member": "e⁻ + Mn(EtCp)2 → Mn(EtCp) + EtCp⁻ (X = EtCp, ethylcyclopentadienyl)", "note": "The methods disagree on the spin of Mn(EtCp)2: the sextet is lower in PBE0-D3(BJ) and B2GP-PLYP-D3(BJ), by up to 0.19 eV. The relaxed Mn(EtCp)2 is taken as the doublet in every method.", "ωB97M-V": 1.47, "PBE0-D3(BJ)": 0.94, "r²SCAN-D4": 1.39, "B2GP-PLYP-D3(BJ)": 1.16}, {"member": "e⁻ + Mn(allyl)2 → Mn(allyl) + allyl⁻ (X = allyl, allyl)", "note": "CCSD(T) is unsure, since its triples move it by 0.68 eV for this value. The sextet of Mn(allyl)2 lies too close to its quartet to be sure of its spin. Its own record has more doubts.", "ωB97M-V": 1.75, "PBE0-D3(BJ)": 1.65, "r²SCAN-D4": 1.91, "B2GP-PLYP-D3(BJ)": 1.73, "CCSD(T)": 1.73}, {"member": "e⁻ + MnH2 → MnH + H⁻ (X = H)", "note": "The methods disagree on the spin of MnH: the quintet is lower in ωB97M-V, by up to 0.09 eV. The relaxed MnH is taken as the septet in every method.", "ωB97M-V": 2.31, "PBE0-D3(BJ)": 2.29, "r²SCAN-D4": 2.24, "B2GP-PLYP-D3(BJ)": 2.41, "CCSD(T)": 2.27}, {"member": "e⁻ + MnMe2 → MnMe + CH3⁻ (X = Me)", "note": "The methods disagree on the spin of MnMe: the quintet is lower in ωB97M-V, by up to 0.18 eV. The relaxed MnMe is taken as the septet in every method.", "ωB97M-V": 2.78, "PBE0-D3(BJ)": 2.76, "r²SCAN-D4": 2.69, "B2GP-PLYP-D3(BJ)": 2.74, "CCSD(T)": 2.71}, {"member": "e⁻ + MnF2 → MnF + F⁻ (X = F)", "ωB97M-V": 2.25, "PBE0-D3(BJ)": 2.2, "r²SCAN-D4": 2.26, "B2GP-PLYP-D3(BJ)": 2.18, "CCSD(T)": 2.25}, {"member": "e⁻ + MnCl2 → MnCl + Cl⁻ (X = Cl)", "ωB97M-V": 1.02, "PBE0-D3(BJ)": 0.96, "r²SCAN-D4": 0.94, "B2GP-PLYP-D3(BJ)": 0.97, "CCSD(T)": 0.98}, {"member": "e⁻ + MnBr2 → MnBr + Br⁻ (X = Br)", "ωB97M-V": 0.71, "PBE0-D3(BJ)": 0.64, "r²SCAN-D4": 0.61, "B2GP-PLYP-D3(BJ)": 0.67, "CCSD(T)": 0.64}, {"member": "e⁻ + MnI2 → MnI + I⁻ (X = I)", "ωB97M-V": 0.34, "PBE0-D3(BJ)": 0.28, "r²SCAN-D4": 0.24, "B2GP-PLYP-D3(BJ)": 0.34, "CCSD(T)": 0.26}, {"member": "e⁻ + Mn(OH)2 → Mn(OH) + OH⁻ (X = OH, hydroxo)", "ωB97M-V": 2.69, "PBE0-D3(BJ)": 2.66, "r²SCAN-D4": 2.65, "B2GP-PLYP-D3(BJ)": 2.62, "CCSD(T)": 2.65}, {"member": "e⁻ + Mn(O2CH)2 → Mn(O2CH) + O2CH⁻ (X = O2CH, formato)", "ωB97M-V": 1.54, "PBE0-D3(BJ)": 1.36, "r²SCAN-D4": 1.35, "B2GP-PLYP-D3(BJ)": 1.46, "CCSD(T)": 1.53}, {"member": "e⁻ + Mn(OAc)2 → Mn(OAc) + OAc⁻ (X = OAc, acetato)", "ωB97M-V": 1.75, "PBE0-D3(BJ)": 1.59, "r²SCAN-D4": 1.58, "B2GP-PLYP-D3(BJ)": 1.67}, {"member": "e⁻ + Mn(iPr-amd)2 → Mn(iPr-amd) + iPr-amd⁻ (X = iPr-amd, N,N'-diisopropylacetamidinato)", "ωB97M-V": 2.31, "PBE0-D3(BJ)": 2.21, "r²SCAN-D4": 2.08, "B2GP-PLYP-D3(BJ)": 2.27}], "agreement": {"margin": 0.05, "all methods": {"on_each_member's_sign": {"agree": 13, "disagree": 0}, "on_each_pair's_order": {"agree": 70, "disagree": 2, "too_close_to_tell": 6}}, "PBE0-D3(BJ) against ωB97M-V": {"on_each_member's_sign": {"agree": 13, "disagree": 0}, "on_each_pair's_order": {"agree": 73, "disagree": 1, "too_close_to_tell": 4}, "mean_difference": -0.145, "mean_absolute_difference_as_percent_of_the_mean_size": 8.5, "mean_absolute_difference_in_changes_between_members_as_percent_of_their_mean_size": 18.8}, "r²SCAN-D4 against ωB97M-V": {"on_each_member's_sign": {"agree": 13, "disagree": 0}, "on_each_pair's_order": {"agree": 72, "disagree": 1, "too_close_to_tell": 5}, "mean_difference": -0.0785, "mean_absolute_difference_as_percent_of_the_mean_size": 6.1, "mean_absolute_difference_in_changes_between_members_as_percent_of_their_mean_size": 11.9}, "B2GP-PLYP-D3(BJ) against ωB97M-V": {"on_each_member's_sign": {"agree": 13, "disagree": 0}, "on_each_pair's_order": {"agree": 75, "disagree": 0, "too_close_to_tell": 3}, "mean_difference": -0.0785, "mean_absolute_difference_as_percent_of_the_mean_size": 5.5, "mean_absolute_difference_in_changes_between_members_as_percent_of_their_mean_size": 13.1}, "CCSD(T) against ωB97M-V": {"on_each_member's_sign": {"agree": 10, "disagree": 0}, "on_each_pair's_order": {"agree": 44, "disagree": 0, "too_close_to_tell": 1}, "mean_difference": -0.042, "mean_absolute_difference_as_percent_of_the_mean_size": 2.5, "mean_absolute_difference_in_changes_between_members_as_percent_of_their_mean_size": 3.1}}}, {"quantity": "the threshold at 0 K of dissociative ionisation, in eV", "methods_and_checks": ["A threshold is the least energy that an electron has to bring for the parts at rest, with no barrier or resonance calculated, and a negative one means that the step gives out energy. Single points in PySCF, in a triple-zeta basis with diffuse functions (quadruple zeta for CCSD(T)), on ωB97X-D3(BJ) structures, with a shared spin–orbit shift and, unless the value is vertical, zero-point energy. A member may never have been made. Each ion has the lowest form that any start reached. Other isomers weren't searched for, and may lie lower. The check that follows covers only the members that are marked as within it. On 16 measured thresholds of dissociative ionisation (of halomethanes, three hydrides and three carbonyls), ωB97M-V is off by a mean of 0.25 eV (2.1%), which passes the limit of 3% that was set beforehand, as do its trends."], "members": [{"member": "e⁻ + MnCp2 → MnCp⁺ + Cp + 2 e⁻ (X = Cp)", "note": "The methods disagree on the spin of MnCp2: the sextet is lower in PBE0-D3(BJ) and B2GP-PLYP-D3(BJ), by up to 0.29 eV. The relaxed MnCp2 is taken as the doublet in every method. CCSD(T) is unsure, since its triples move it by 1.17 eV for this value.", "ωB97M-V": 9.65, "PBE0-D3(BJ)": 9.22, "r²SCAN-D4": 9.78, "B2GP-PLYP-D3(BJ)": 9.52, "CCSD(T)": 9.85}, {"member": "e⁻ + Mn(EtCp)2 → Mn(EtCp)⁺ + EtCp + 2 e⁻ (X = EtCp, ethylcyclopentadienyl)", "note": "The methods disagree on the spin of Mn(EtCp)2: the sextet is lower in PBE0-D3(BJ) and B2GP-PLYP-D3(BJ), by up to 0.19 eV. The relaxed Mn(EtCp)2 is taken as the doublet in every method.", "ωB97M-V": 9.55, "PBE0-D3(BJ)": 9.08, "r²SCAN-D4": 9.61, "B2GP-PLYP-D3(BJ)": 9.46}, {"member": "e⁻ + Mn(allyl)2 → Mn(allyl)⁺ + allyl + 2 e⁻ (X = allyl, allyl)", "note": "CCSD(T) is unsure, since its triples move it by 0.83 eV for this value. The sextet of Mn(allyl)2 lies too close to its quartet to be sure of its spin. Its own record has more doubts.", "ωB97M-V": 8.86, "PBE0-D3(BJ)": 8.76, "r²SCAN-D4": 9.04, "B2GP-PLYP-D3(BJ)": 8.91, "CCSD(T)": 8.99}, {"member": "e⁻ + MnH2 → MnH⁺ + H + 2 e⁻ (X = H)", "ωB97M-V": 10.04, "PBE0-D3(BJ)": 9.9, "r²SCAN-D4": 10.0, "B2GP-PLYP-D3(BJ)": 9.9, "CCSD(T)": 10.04}, {"member": "e⁻ + MnMe2 → MnMe⁺ + CH3 + 2 e⁻ (X = Me)", "ωB97M-V": 9.42, "PBE0-D3(BJ)": 9.25, "r²SCAN-D4": 9.13, "B2GP-PLYP-D3(BJ)": 9.28, "CCSD(T)": 9.42}, {"member": "e⁻ + MnF2 → MnF⁺ + F + 2 e⁻ (X = F)", "ωB97M-V": 13.51, "PBE0-D3(BJ)": 13.47, "r²SCAN-D4": 13.67, "B2GP-PLYP-D3(BJ)": 13.52, "CCSD(T)": 13.65}, {"member": "e⁻ + MnCl2 → MnCl⁺ + Cl + 2 e⁻ (X = Cl)", "ωB97M-V": 12.36, "PBE0-D3(BJ)": 12.34, "r²SCAN-D4": 12.44, "B2GP-PLYP-D3(BJ)": 12.32, "CCSD(T)": 12.39}, {"member": "e⁻ + MnBr2 → MnBr⁺ + Br + 2 e⁻ (X = Br)", "ωB97M-V": 11.61, "PBE0-D3(BJ)": 11.66, "r²SCAN-D4": 11.75, "B2GP-PLYP-D3(BJ)": 11.64, "CCSD(T)": 11.7}, {"member": "e⁻ + MnI2 → MnI⁺ + I + 2 e⁻ (X = I)", "note": "The spin–orbit shift, which is only rough for a transition metal's ions, is 0.32 eV for this value.", "ωB97M-V": 10.77, "PBE0-D3(BJ)": 10.81, "r²SCAN-D4": 10.85, "B2GP-PLYP-D3(BJ)": 10.81, "CCSD(T)": 10.81}, {"member": "e⁻ + Mn(OH)2 → Mn(OH)⁺ + OH + 2 e⁻ (X = OH, hydroxo)", "ωB97M-V": 11.75, "PBE0-D3(BJ)": 11.72, "r²SCAN-D4": 11.83, "B2GP-PLYP-D3(BJ)": 11.81, "CCSD(T)": 11.96}, {"member": "e⁻ + Mn(O2CH)2 → Mn(O2CH)⁺ + O2CH + 2 e⁻ (X = O2CH, formato)", "ωB97M-V": 12.25, "PBE0-D3(BJ)": 12.04, "r²SCAN-D4": 11.98, "B2GP-PLYP-D3(BJ)": 12.37, "CCSD(T)": 12.42}, {"member": "e⁻ + Mn(OAc)2 → Mn(OAc)⁺ + OAc + 2 e⁻ (X = OAc, acetato)", "ωB97M-V": 11.92, "PBE0-D3(BJ)": 11.66, "r²SCAN-D4": 11.57, "B2GP-PLYP-D3(BJ)": 11.86}, {"member": "e⁻ + Mn(iPr-amd)2 → Mn(iPr-amd)⁺ + iPr-amd + 2 e⁻ (X = iPr-amd, N,N'-diisopropylacetamidinato)", "ωB97M-V": 9.92, "PBE0-D3(BJ)": 9.78, "r²SCAN-D4": 9.72, "B2GP-PLYP-D3(BJ)": 10.04}], "agreement": {"margin": 0.05, "all methods": {"on_each_member's_sign": {"agree": 13, "disagree": 0}, "on_each_pair's_order": {"agree": 71, "disagree": 5, "too_close_to_tell": 2}}, "PBE0-D3(BJ) against ωB97M-V": {"on_each_member's_sign": {"agree": 13, "disagree": 0}, "on_each_pair's_order": {"agree": 74, "disagree": 2, "too_close_to_tell": 2}, "mean_difference": -0.148, "mean_absolute_difference_as_percent_of_the_mean_size": 1.5, "mean_absolute_difference_in_changes_between_members_as_percent_of_their_mean_size": 11.1}, "r²SCAN-D4 against ωB97M-V": {"on_each_member's_sign": {"agree": 13, "disagree": 0}, "on_each_pair's_order": {"agree": 75, "disagree": 3}, "mean_difference": -0.0185, "mean_absolute_difference_as_percent_of_the_mean_size": 1.5, "mean_absolute_difference_in_changes_between_members_as_percent_of_their_mean_size": 12.7}, "B2GP-PLYP-D3(BJ) against ωB97M-V": {"on_each_member's_sign": {"agree": 13, "disagree": 0}, "on_each_pair's_order": {"agree": 75, "disagree": 1, "too_close_to_tell": 2}, "mean_difference": -0.0131, "mean_absolute_difference_as_percent_of_the_mean_size": 0.7, "mean_absolute_difference_in_changes_between_members_as_percent_of_their_mean_size": 6.6}, "CCSD(T) against ωB97M-V": {"on_each_member's_sign": {"agree": 10, "disagree": 0}, "on_each_pair's_order": {"agree": 44, "disagree": 0, "too_close_to_tell": 1}, "mean_difference": 0.101, "mean_absolute_difference_as_percent_of_the_mean_size": 0.9, "mean_absolute_difference_in_changes_between_members_as_percent_of_their_mean_size": 5.3}}}, {"quantity": "the threshold at 0 K of dissociative attachment, with the electron on what remains, in eV", "methods_and_checks": ["A threshold is the least energy that an electron has to bring for the parts at rest, with no barrier or resonance calculated, and a negative one means that the step gives out energy. Single points in PySCF, in a triple-zeta basis with diffuse functions (quadruple zeta for CCSD(T)), on ωB97X-D3(BJ) structures, with a shared spin–orbit shift and, unless the value is vertical, zero-point energy. A member may never have been made. Each ion has the lowest form that any start reached. Other isomers weren't searched for, and may lie lower. Thresholds of attachment aren't checked against measurements."], "members": [{"member": "e⁻ + MnCp2 → MnCp⁻ + Cp (X = Cp)", "note": "The methods disagree on the spin of MnCp2: the sextet is lower in PBE0-D3(BJ) and B2GP-PLYP-D3(BJ), by up to 0.29 eV. The relaxed MnCp2 is taken as the doublet in every method. CCSD(T) is unsure, since its triples move it by 1.07 eV for this value.", "ωB97M-V": 2.28, "PBE0-D3(BJ)": 1.98, "r²SCAN-D4": 2.61, "B2GP-PLYP-D3(BJ)": 2.03, "CCSD(T)": 2.4}, {"member": "e⁻ + Mn(EtCp)2 → Mn(EtCp)⁻ + EtCp (X = EtCp, ethylcyclopentadienyl)", "note": "The methods disagree on the spin of Mn(EtCp)2: the sextet is lower in PBE0-D3(BJ) and B2GP-PLYP-D3(BJ), by up to 0.19 eV. The relaxed Mn(EtCp)2 is taken as the doublet in every method.", "ωB97M-V": 2.35, "PBE0-D3(BJ)": 2.01, "r²SCAN-D4": 2.64, "B2GP-PLYP-D3(BJ)": 2.1}, {"member": "e⁻ + Mn(allyl)2 → Mn(allyl)⁻ + allyl (X = allyl, allyl)", "note": "CCSD(T) is unsure, since its triples move it by 0.71 eV for this value. The sextet of Mn(allyl)2 lies too close to its quartet to be sure of its spin. Its own record has more doubts.", "ωB97M-V": 1.39, "PBE0-D3(BJ)": 1.47, "r²SCAN-D4": 1.85, "B2GP-PLYP-D3(BJ)": 1.4, "CCSD(T)": 1.48}, {"member": "e⁻ + MnH2 → MnH⁻ + H (X = H)", "ωB97M-V": 2.14, "PBE0-D3(BJ)": 2.18, "r²SCAN-D4": 2.2, "B2GP-PLYP-D3(BJ)": 2.22, "CCSD(T)": 2.18}, {"member": "e⁻ + MnMe2 → MnMe⁻ + CH3 (X = Me)", "ωB97M-V": 1.84, "PBE0-D3(BJ)": 1.95, "r²SCAN-D4": 1.81, "B2GP-PLYP-D3(BJ)": 1.9, "CCSD(T)": 1.87}, {"member": "e⁻ + MnF2 → MnF⁻ + F (X = F)", "ωB97M-V": 4.25, "PBE0-D3(BJ)": 4.39, "r²SCAN-D4": 4.6, "B2GP-PLYP-D3(BJ)": 4.36, "CCSD(T)": 4.38}, {"member": "e⁻ + MnCl2 → MnCl⁻ + Cl (X = Cl)", "ωB97M-V": 3.06, "PBE0-D3(BJ)": 3.27, "r²SCAN-D4": 3.4, "B2GP-PLYP-D3(BJ)": 3.11, "CCSD(T)": 3.09}, {"member": "e⁻ + MnBr2 → MnBr⁻ + Br (X = Br)", "ωB97M-V": 2.33, "PBE0-D3(BJ)": 2.63, "r²SCAN-D4": 2.77, "B2GP-PLYP-D3(BJ)": 2.46, "CCSD(T)": 2.41}, {"member": "e⁻ + MnI2 → MnI⁻ + I (X = I)", "ωB97M-V": 1.54, "PBE0-D3(BJ)": 1.88, "r²SCAN-D4": 2.0, "B2GP-PLYP-D3(BJ)": 1.7, "CCSD(T)": 1.6}, {"member": "e⁻ + Mn(OH)2 → Mn(OH)⁻ + OH (X = OH, hydroxo)", "ωB97M-V": 3.29, "PBE0-D3(BJ)": 3.42, "r²SCAN-D4": 3.53, "B2GP-PLYP-D3(BJ)": 3.41, "CCSD(T)": 3.43}, {"member": "e⁻ + Mn(O2CH)2 → Mn(O2CH)⁻ + O2CH (X = O2CH, formato)", "ωB97M-V": 4.01, "PBE0-D3(BJ)": 3.94, "r²SCAN-D4": 3.9, "B2GP-PLYP-D3(BJ)": 4.15, "CCSD(T)": 4.22}, {"member": "e⁻ + Mn(OAc)2 → Mn(OAc)⁻ + OAc (X = OAc, acetato)", "ωB97M-V": 4.07, "PBE0-D3(BJ)": 3.97, "r²SCAN-D4": 3.92, "B2GP-PLYP-D3(BJ)": 4.04}, {"member": "e⁻ + Mn(iPr-amd)2 → Mn(iPr-amd)⁻ + iPr-amd (X = iPr-amd, N,N'-diisopropylacetamidinato)", "ωB97M-V": 3.73, "PBE0-D3(BJ)": 3.77, "r²SCAN-D4": 3.64, "B2GP-PLYP-D3(BJ)": 3.98}], "agreement": {"margin": 0.05, "all methods": {"on_each_member's_sign": {"agree": 13, "disagree": 0}, "on_each_pair's_order": {"agree": 69, "disagree": 4, "too_close_to_tell": 5}}, "PBE0-D3(BJ) against ωB97M-V": {"on_each_member's_sign": {"agree": 13, "disagree": 0}, "on_each_pair's_order": {"agree": 71, "disagree": 2, "too_close_to_tell": 5}, "mean_difference": 0.0446, "mean_absolute_difference_as_percent_of_the_mean_size": 6.1, "mean_absolute_difference_in_changes_between_members_as_percent_of_their_mean_size": 20.0}, "r²SCAN-D4 against ωB97M-V": {"on_each_member's_sign": {"agree": 13, "disagree": 0}, "on_each_pair's_order": {"agree": 72, "disagree": 1, "too_close_to_tell": 5}, "mean_difference": 0.199, "mean_absolute_difference_as_percent_of_the_mean_size": 9.2, "mean_absolute_difference_in_changes_between_members_as_percent_of_their_mean_size": 22.6}, "B2GP-PLYP-D3(BJ) against ωB97M-V": {"on_each_member's_sign": {"agree": 13, "disagree": 0}, "on_each_pair's_order": {"agree": 73, "disagree": 3, "too_close_to_tell": 2}, "mean_difference": 0.0446, "mean_absolute_difference_as_percent_of_the_mean_size": 4.5, "mean_absolute_difference_in_changes_between_members_as_percent_of_their_mean_size": 13.6}, "CCSD(T) against ωB97M-V": {"on_each_member's_sign": {"agree": 10, "disagree": 0}, "on_each_pair's_order": {"agree": 44, "disagree": 0, "too_close_to_tell": 1}, "mean_difference": 0.093, "mean_absolute_difference_as_percent_of_the_mean_size": 3.6, "mean_absolute_difference_in_changes_between_members_as_percent_of_their_mean_size": 5.7}}}]}